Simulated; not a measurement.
{"formula": "LaPd2Zn", "space_group": "R-3m", "property": "Bader charges", "method": {"name": "r²SCAN, with Bader's analysis of the density", "program": "our DFT code", "known_error": "In our tests on over 100 crystals, our DFT code's and VASP's mean charges of an element differed by 0.01 e in the median, and by about 0.3 e at most, in perchlorates, where our DFT code's match a calculation with all the electrons."}, "notes": ["A Bader charge is not an oxidation state: in a salt it's usually smaller, and in an alloy it also counts how the atoms share the space.", "Our own script averages the atoms' charges, and gives any maximum of the density on a bond between two like atoms of a non-metal or metalloid to those atoms.", "Electrons between the atoms, as in an electride, count as an atom's unless the density has a maximum there."], "structure": {"cell": {"a": 4.393, "c": 14.719}, "sites": [["La", "3a", 0, 0, 0], ["Pd", "6c", 0, 0, 0.2095], ["Zn", "3b", 0, 0, 0.5]], "relaxed_in": "r²SCAN", "starting_structure": "a calculated one from the Alexandria database"}, "values": {"mean_charges_e": {"La": 1.55, "Pd": -0.87, "Zn": 0.19}, "mean_basin_volumes_Å3": {"La": 22.2, "Pd": 22.2, "Zn": 15.3}}, "ground_state": {"method": "r²SCAN", "program": "our DFT code", "energy_above_hull_meV_per_atom": 8, "magnetic_order": "none"}, "run_times": {"this_property": ["Our DFT code, r²SCAN single point with Bader charges (4 atoms, 2,700 k-points): 24 s on 4 vCPUs (AMD EPYC)."]}}